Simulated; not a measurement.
{"formula": "C26H14Cl2N2O4", "space_group": "P-1", "property": "electric field gradients and quadrupole couplings", "method": {"name": "r²SCAN+rVV10", "program": "dft", "known_error": "In our tests on 74 crystals, 83 quadrupole couplings of various elements lay typically 10% from the measured ones, and within 25% four times in five, though small ones can be far off."}, "notes": ["The gradients are for atoms at rest. Vzz is the tensor's principal value of largest size. A coupling is the size of eQVzz/h, for the isotope's tabulated quadrupole moment Q (Stone, IAEA, INDC(NDS)-0833, 2021). A site's number counts its element's sites in the structure's order.", "Our tests had no ²H, and no ¹⁴N in a molecule. Where water or a CH₃, NH₃ or NH₄ group turns, a measured coupling is an average, and can be far smaller."], "caution": "Some of these results are doubtful; see the notes after them.", "values": {"sites": {"C1": {"Vzz_1e21_V_per_m2": 3.62, "asymmetry": 0.29}, "C2": {"Vzz_1e21_V_per_m2": 4.15, "asymmetry": 0.01}, "C3": {"Vzz_1e21_V_per_m2": 3.48, "asymmetry": 0.44}, "C4": {"Vzz_1e21_V_per_m2": -3.31, "asymmetry": 0.82}, "C5": {"Vzz_1e21_V_per_m2": 2.98, "asymmetry": 0.34}, "C6": {"Vzz_1e21_V_per_m2": 3.02, "asymmetry": 0.5}, "C7": {"Vzz_1e21_V_per_m2": -2.99, "asymmetry": 0.82}, "C8": {"Vzz_1e21_V_per_m2": 3.13, "asymmetry": 0.24}, "C9": {"Vzz_1e21_V_per_m2": -1.92, "asymmetry": 0.14}, "C10": {"Vzz_1e21_V_per_m2": 2.71, "asymmetry": 0.22}, "C11": {"Vzz_1e21_V_per_m2": -2.45, "asymmetry": 0.44}, "C12": {"Vzz_1e21_V_per_m2": 2.95, "asymmetry": 0.23}, "C13": {"Vzz_1e21_V_per_m2": 2.15, "asymmetry": 0.85}, "H1": {"Vzz_1e21_V_per_m2": 2.82, "asymmetry": 0.05, "isotope": "2H", "quadrupole_coupling_size_MHz": 0.195, "highest_NQR_line_MHz": 0.149}, "H2": {"Vzz_1e21_V_per_m2": 2.77, "asymmetry": 0.07, "isotope": "2H", "quadrupole_coupling_size_MHz": 0.192, "highest_NQR_line_MHz": 0.147}, "H3": {"Vzz_1e21_V_per_m2": 1.97, "asymmetry": 0.09, "isotope": "2H", "quadrupole_coupling_size_MHz": 0.136, "highest_NQR_line_MHz": 0.105}, "H4": {"Vzz_1e21_V_per_m2": 2.81, "asymmetry": 0.07, "isotope": "2H", "quadrupole_coupling_size_MHz": 0.194, "highest_NQR_line_MHz": 0.149}, "H5": {"Vzz_1e21_V_per_m2": 2.82, "asymmetry": 0.06, "isotope": "2H", "quadrupole_coupling_size_MHz": 0.195, "highest_NQR_line_MHz": 0.149}, "H6": {"Vzz_1e21_V_per_m2": 2.86, "asymmetry": 0.07, "isotope": "2H", "quadrupole_coupling_size_MHz": 0.197, "highest_NQR_line_MHz": 0.152}, "H7": {"Vzz_1e21_V_per_m2": 2.92, "asymmetry": 0.07, "isotope": "2H", "quadrupole_coupling_size_MHz": 0.202, "highest_NQR_line_MHz": 0.155}, "O1": {"Vzz_1e21_V_per_m2": -15.8, "asymmetry": 0.1, "isotope": "17O", "quadrupole_coupling_size_MHz": 9.81, "highest_NQR_line_MHz": 2.94}, "O2": {"Vzz_1e21_V_per_m2": -14.2, "asymmetry": 0.35, "isotope": "17O", "quadrupole_coupling_size_MHz": 8.77, "highest_NQR_line_MHz": 2.57}, "N": {"Vzz_1e21_V_per_m2": 2.37, "asymmetry": 0.82, "isotope": "14N", "quadrupole_coupling_size_MHz": 1.17, "highest_NQR_line_MHz": 1.12}, "Cl": {"Vzz_1e21_V_per_m2": 34.5, "asymmetry": 0.12, "Vzz_axis": "towards a neighbouring C", "isotope": "35Cl", "quadrupole_coupling_size_MHz": 68.1, "highest_NQR_line_MHz": 34.1}}}, "structure": {"cell": {"a": 6.956, "b": 8.623, "c": 8.666, "alpha": 98.02, "beta": 99.34, "gamma": 95.45}, "sites": [["C", "2i", 0.0038, 0.3819, 0.3623], ["C", "2i", 0.0932, 0.3605, 0.5148], ["C", "2i", 0.0996, 0.4691, 0.652], ["C", "2i", 0.1369, 0.7816, 0.1074], ["C", "2i", 0.1805, 0.8462, 0.265], ["C", "2i", 0.2984, 0.7703, 0.3717], ["C", "2i", 0.3223, 0.5741, 0.1525], ["C", "2i", 0.3545, 0.0669, 0.9089], ["C", "2i", 0.3462, 0.8318, 0.5342], ["C", "2i", 0.3707, 0.6314, 0.3114], ["C", "2i", 0.3894, 0.8837, 0.6745], ["C", "2i", 0.4095, 0.1227, 0.0689], ["C", "2i", 0.4437, 0.9425, 0.8375], ["H", "2i", 0.0478, 0.832, 0.0177], ["H", "2i", 0.1249, 0.9546, 0.3057], ["H", "2i", 0.173, 0.5979, 0.9339], ["H", "2i", 0.2443, 0.1193, 0.8366], ["H", "2i", 0.3361, 0.2144, 0.1256], ["H", "2i", 0.3736, 0.4692, 0.0976], ["H", "2i", 0.4653, 0.5711, 0.3883], ["O", "2i", 0.0016, 0.2903, 0.2382], ["O", "2i", 0.1813, 0.4534, 0.7879], ["N", "2i", 0.2075, 0.6488, 0.0549], ["Cl", "2i", 0.1921, 0.1857, 0.5335]], "relaxed_in": "r²SCAN+rVV10", "starting_structure": "a measured one from the Crystallography Open Database"}, "ground_state": {"method": "r²SCAN+rVV10", "program": "dft", "energy_above_hull_meV_per_atom": 372, "magnetic_order": "none"}, "notes_on_the_results": {"notes": ["By Löwdin's projections, Cl's p orbital along the axis of Vzz holds 1.28 electrons, and the two across it 1.93 each on average. These counts move charge from anions to cations, so they compare only between sites with like neighbours, and to about 0.03 electron. In our tests such counts followed large changes of a gradient, but not always those of about 10%.", "Where the asymmetry is near 1, Vzz's sign and axis say little.", "The remaining notes are on the crystal's structure and ground state.", "Its volume ends 6% smaller and its cell's a ends 9% shorter than in the measured structure from which it began. The calculation leaves out thermal and zero-point expansion.", "In our tests on crystals of molecules, so narrow a gap in r²SCAN+rVV10 was typically 25 to 40% narrower than HSE06's, which may itself be too narrow."]}, "run_times": {"this_property": ["r²SCAN+rVV10 single point with electric field gradients (48 atoms, 90 k-points): 22 s on 16 vCPUs (AMD EPYC).", "r²SCAN+rVV10 single point (48 atoms, 90 k-points): 38 s on 16 vCPUs (AMD EPYC).", "Together these used 16 vCPU-minutes."]}}